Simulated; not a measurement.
{"formula": "RbCeMgTe3", "space_group": "Cmcm", "property": "effective masses", "method": {"name": "r²SCAN+rVV10 without spin–orbit coupling or phonons, as the bare bands' conductivity masses, averaged over each edge's carriers at 300 K", "program": "The DFT code and BoltzTraP2 26.3.1"}, "notes": ["A carrier's mass is the harmonic mean over directions.", "The distance to the next band is the least at one k-point, among the states within 0.1 eV of the edge.", "The masses are averaged over magnetic domains.", "Spin–orbit coupling on its heavy atoms can change the masses markedly.", "The moments are held in their order, which a real crystal may have lost at 300 K. Another order, even of nearly the same energy, can halve or double a heavy mass.", "Values are capped at 50 mₑ. A heavier mass is only rough, and the interpolation's noise can make it far too light.", "The remaining notes are on the crystal's structure and ground state.", "r²SCAN leaves the 4f electron of trivalent Ce at the Fermi level, which can make an insulator a metal. A partly filled 4f shell has several states in r²SCAN, and a calculation can end in one that is up to 0.1 eV per atom above the lowest.", "r²SCAN+rVV10 can choose the wrong magnetic order, or give one to a crystal that really has none."], "caution": "Some of these results are doubtful; see the notes after them.", "values": {"electron_mass_mₑ": 22, "electron_masses_by_direction_mₑ": {"along a": 12, "along c": 22, "along b": "over 50"}, "electron_density_of_states_mass_mₑ": 21, "effective_density_of_conduction_states_at_300_K_per_cm3": 2.4e+21, "distance_to_the_next_conduction_band_of_its_spin_eV": 0.0, "hole_mass_mₑ": "over 50", "hole_masses_by_direction_mₑ": {"along a": "over 50", "along c": "over 50", "along b": "over 50"}, "hole_density_of_states_mass_mₑ": 28, "effective_density_of_valence_states_at_300_K_per_cm3": 3.8e+21, "distance_to_the_next_valence_band_of_its_spin_eV": 0.0}, "structure": {"cell": {"a": 4.629, "b": 15.857, "c": 12.187}, "sites": [["Rb", "4c", 0, 0.253, 0.25], ["Ce", "4a", 0, 0, 0], ["Mg", "4c", 0, 0.5367, 0.25], ["Te", "4c", 0, 0.9328, 0.25], ["Te", "8f", 0, 0.3683, 0.5603]], "relaxed_in": "r²SCAN+rVV10", "starting_structure": "a calculated one from the Open Quantum Materials Database"}, "ground_state": {"method": "r²SCAN+rVV10", "program": "dft", "energy_above_hull_meV_per_atom": 11, "magnetic_order": "antiferromagnetic"}, "notes_on_the_results": {"notes": ["Electrons: 12.4 mₑ along a, 21.5 along c and 160 along b, with a harmonic mean of 22.5. Their density-of-states mass, with all bands and valleys, is 20.9 mₑ. Two bands of one spin meet at the edge, to within 5 meV.", "Holes: 1900 mₑ along a, 2100 along c and 2900 along b, with a harmonic mean of 2200. Their density-of-states mass, with all bands and valleys, is 28.5 mₑ. At the edge's own wavevector, the next band of its spin lies 0.01 eV lower. Among the states within 0.1 eV of the edge, that vertical distance falls to zero.", "HSE06 puts a band edge in another valley, so the masses may differ from these.", "The gap of these bands, 1.07 eV, is well under HSE06's, 2.53, so their edges may be other states than the real ones, or have other shapes.", "The conduction band may be cerium's 4f, which r²SCAN misplaces.", "The magnetic cell is twice as large as the crystal's primitive cell. That folds the bands, so the next band can be the same one, brought from another wavevector.", "The interpolation failed our checks on a uniform k-mesh of 60 points, so these masses are from one of 168, with any finer points near the band edges.", "The remaining notes are on the crystal's structure and ground state.", "Beside the open 4f shell of trivalent Ce, the gap in r²SCAN+rVV10 usually opens at the 4f levels, and one of this size was typically a third of HSE06's in our tests."], "on_the_method": {"known_error": "We have no test on magnets or on bands as narrow as its electrons' and holes', whose masses depend strongly on the functional, and whose real carriers often hop as small polarons."}}, "run_times": {"this_property": ["r²SCAN+rVV10 single point with band energies, 9 runs (24 atoms, 48 k-points, spin-polarised): from 40 s (bands at 22 k-points) to 11 min (bands at 320 k-points) on 16 vCPUs, summing to 49 min.", "BoltzTraP2, band interpolation and Boltzmann transport, 2 runs (24 atoms, 18 bands): 3 s (112 irreducible k-points) and 7 s (778 irreducible k-points) on 4 vCPUs (AMD EPYC).", "Together these used 13 vCPU-hours."]}}